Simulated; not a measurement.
{"formula": "SrZnSi", "space_group": "P6_3/mmc", "property": "surface energy and work function", "of": {"face": "(0 0 0 1)", "termination": "half a plane of Sr, with ZnSi at 2.26 Å beneath it as cut"}, "method": {"name": "r²SCAN on a slab", "program": "dft", "known_error": "In our r²SCAN tests, work functions were 0.2 eV too low on average and up to 0.7 (37 faces of 16 crystals), and five elements' mean surface energies within 21% of measurement; compounds' are untested."}, "notes": ["Those differ slightly, which adds to the error of any difference between the runs, and can by itself fail a check.", "The surface stress is rough: in our test on one face of a metal, it went from 0.8 to 1.9 N/m with the mesh and the thickness.", "The cut leaves half of one plane on each side, and a face that ends in a whole plane can have very different values.", "The cut breaks 19.0 Sr–Si (3.35 Å) and 19.0 Sr–Zn (3.35 Å) bonds per nm², for the two new faces together.", "The slab is bare and stoichiometric. A learned potential (PET-OMat) chose its cut and starting positions, from which r²SCAN relaxed it. A reconstruction may have been missed, and no other thickness was tried."], "caution": "The crystal's structure or ground state is in some doubt; see the notes after the results.", "structure": {"cell": {"a": 4.274, "c": 9.037}, "sites": [["Sr", "2a", 0, 0, 0], ["Zn", "2c", "1/3", "2/3", 0.25], ["Si", "2d", "1/3", "2/3", 0.75]], "relaxed_in": "r²SCAN", "starting_structure": "a calculated one from the Materials Project", "slab": {"atoms": 24, "thickness_A": 18.1, "surface_cell": {"a": 4.27, "b": 7.4, "gamma": 90.0}}}, "values": {"surface_energy_J_per_m2": 1.02, "work_function_eV": 1.73, "tensile_surface_stress_averaged_over_directions_N_per_m": -0.2, "outer_atoms_move_out_from_slab_middle_A": {"Sr": -0.38}}, "ground_state": {"method": "r²SCAN", "program": "dft", "energy_above_hull_meV_per_atom": 0, "magnetic_order": "none"}, "notes_on_the_results": {"notes": ["The remaining notes are on the crystal's structure and ground state.", "Learned potentials relaxed some other structures of this formula and put them higher, and DFT didn't calculate them, so one may still be lower."]}, "run_times": {"this_property": ["The learned potential PET-OMat, first guess at the structure, which DFT may not use (6 atoms): 8 s on 4 vCPUs (Intel Xeon).", "The learned potential PET-OMat, screening and relaxations of candidate slabs, 3 runs (at most 112 atoms): from 33 s (1 face) to 3.8 min (13 faces) on 16 vCPUs (Intel Xeon), summing to 4.9 min.", "r²SCAN relaxation in a fixed cell, 4 runs (cell with vacuum): from 27 s (24 atoms, 45 k-points, 4 steps) to 1.8 min (60 atoms, 18 k-points, 5 steps) on 16 vCPUs (AMD EPYC), summing to 5.1 min.", "r²SCAN single point, 5 runs: from 25 s (12 atoms, 832 k-points) to 2.3 min (30 atoms, 78 k-points, cell with vacuum) on 16 vCPUs (AMD EPYC), summing to 5.6 min.", "r²SCAN single point, 2 runs (6 atoms): 67 s (1,495 k-points) and 69 s (1,482 k-points) on 4 vCPUs (AMD EPYC).", "r²SCAN single point (24 atoms, 104 k-points, cell with vacuum): 47 s on 16 vCPUs (AMD EPYC).", "Together these used 4.5 vCPU-hours.", "These runs were for 4 cuts of its faces together."]}}